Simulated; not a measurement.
{"formula": "K2NiO2", "space_group": "I4/mmm", "property": "surface energy and band edges", "of": {"face": "(1 0 1)", "termination": "K, with O at 0.79 Å beneath it as cut"}, "method": {"name": "r²SCAN+U (U = 2.4 eV on Ni) on a slab, with HSE06 for the band edges that are marked so", "program": "dft", "known_error": "Magnets with a gap are untested, and on ten faces of other crystals ionisation energies were on average 0.8 eV too low in r²SCAN and 0.4 eV off in HSE06, and up to 1.7 and 1.1 too low. No slab in those tests had a U."}, "notes": ["The slab was started in the crystal's magnetic order, and no other was tried at the face.", "The moments are sizes, for each element's outermost atoms, however deep those lie. Each is within a sphere whose radius is about 0.4 of its atom's shortest bond, so a change in that bond at the face changes the value by that alone.", "The cut breaks 15.2 K–O (2.79 Å) bonds per nm², for the two new faces together.", "With a U, the d or f electrons at a face may have several states, and no other was sought.", "The slab is bare and stoichiometric. A learned potential (PET-OMat) chose its cut and starting positions, from which r²SCAN+U relaxed it, with its middle held. A reconstruction may have been missed.", "The remaining notes are on the crystal's structure and ground state.", "In our tests on oxides, the gap in r²SCAN with a U missed measured ones by 0.5 eV on average, and was about as often too wide as too narrow.", "r²SCAN+U can choose the wrong magnetic order, or give one to a crystal that really has none."], "caution": "The crystal's structure or ground state is in some doubt; see the notes after the results.", "values": {"surface_energy_J_per_m2": 0.43, "ionisation_energy_eV": 3.68, "electron_affinity_eV": 1.05, "ionisation_energy_hse06_eV": 4.2, "electron_affinity_hse06_eV": 0.22, "gap_at_face_eV": 2.63, "tensile_surface_stress_averaged_over_directions_N_per_m": 0.0, "outer_atoms_move_out_from_slab_middle_A": {"K": -0.18}, "moment_within_spheres_of_topmost_atoms_μB": {"Ni": 1.37}, "their_moment_within_spheres_in_the_crystal_μB": {"Ni": 1.36}}, "structure": {"cell": {"a": 3.913, "c": 12.846}, "sites": [["K", "4e", 0, 0, 0.3431], ["Ni", "2a", 0, 0, 0], ["O", "4e", 0, 0, 0.1321]], "relaxed_in": "r²SCAN+U (U = 2.4 eV on Ni)", "starting_structure": "a measured one from the Crystallography Open Database", "slab": {"atoms": 50, "thickness_A": 18.7, "surface_cell": {"a": 6.99, "b": 7.83, "gamma": 73.8}}}, "ground_state": {"method": "r²SCAN+U", "program": "dft", "energy_above_hull_meV_per_atom": 0, "magnetic_order": "antiferromagnetic"}, "notes_on_the_results": {"notes": ["The remaining notes are on the crystal's structure and ground state.", "The lowest calculated mixture of competing phases rests on the fitted energy of Ni, with which that metal's compounds are usually off by 0.1 eV for each of its atoms, and seldom by over 0.3. Alloys and other metal-rich compounds of Ni are left out in r²SCAN+U, and one of them might lower the mixture."]}, "run_times": {"this_property": ["The learned potential PET-OMat, first guess at the structure, which DFT may not use (10 atoms): 9 s on 4 vCPUs (Intel Xeon).", "The learned potential PET-OMat, screening and relaxations of candidate slabs, 3 runs (at most 96 atoms): from 42 s (1 face) to 4.9 min (13 faces) on 16 vCPUs, summing to 7.3 min.", "r²SCAN+U relaxation in a fixed cell (20 atoms, 9 k-points, spin-polarised, cell with vacuum, 4 steps): 61 s on 4 vCPUs (Intel Xeon 6975P-C).", "r²SCAN+U relaxation in a fixed cell, 5 runs (9 k-points, spin-polarised, cell with vacuum): from 8 s (20 atoms, 5 steps) to 90 s (50 atoms, 5 steps) on 16 vCPUs, summing to 2.7 min.", "r²SCAN+U single point, 7 runs (spin-polarised): from 14 s (10 atoms, 4×4×4 k-mesh) to 53 s (20 atoms, 16 k-points, cell with vacuum) on 4 vCPUs (Intel Xeon), summing to 3.5 min.", "r²SCAN+U single point, 5 runs (spin-polarised, cell with vacuum): from 18 s (30 atoms, 4 k-points) to 52 s (50 atoms, 9 k-points) on 16 vCPUs, summing to 2.3 min.", "r²SCAN+U single point with band energies, 3 runs (spin-polarised, cell with vacuum): from 36 s (30 atoms, 16 k-points, bands at 26 k-points) to 3.1 min (50 atoms, 9 k-points, bands at 20 k-points) on 16 vCPUs, summing to 4.8 min.", "r²SCAN+U single point with band energies (10 atoms, 36 k-points, bands at 1 k-point, spin-polarised): 9 s on 4 vCPUs (Intel Xeon).", "HSE06 single point with band energies (10 atoms, 36 k-points, bands at 3 k-points, spin-polarised): 27 s on 16 vCPUs (AMD EPYC).", "HSE06 single point, 3 runs (spin-polarised, cell with vacuum): from 34 s (20 atoms, 9 k-points) to 2.1 min (30 atoms, 4 k-points) on 16 vCPUs, summing to 3.4 min.", "Together these used 5.9 vCPU-hours.", "These runs were for 3 cuts of its faces together."]}}